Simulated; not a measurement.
{"formula": "Ba2GaTaO6", "space_group": "R-3m", "property": "effective masses", "method": {"name": "r²SCAN without spin–orbit coupling or phonons, as the bare bands' conductivity masses, averaged over each edge's carriers at 300 K", "program": "The DFT code and BoltzTraP2 26.3.1", "known_error": "We have no test on bands as narrow as its holes', whose masses depend strongly on the functional, and whose real carriers often hop as small polarons, while in our tests the electrons' masses of 12 semiconductors were 8% off HSE06's."}, "notes": ["A carrier's mass is the harmonic mean over directions.", "The distance to the next band is the least at one k-point, among the states within 0.1 eV of the edge.", "A density-of-states mass gives the effective density of states at 300 K, and can lie under the conductivity mass where a band isn't parabolic.", "Spin–orbit coupling on its heavy atoms can change the masses markedly.", "The remaining notes are on the crystal's structure and ground state.", "In a wide-gap oxide of Ti, V, Nb, Ta, Mo or W, the gap in r²SCAN is typically 0 to 15% below the measured edge of absorption, by our tests."], "structure": {"cell": {"a": 5.798, "c": 28.479}, "sites": [["Ba", "6c", 0, 0, 0.1285], ["Ba", "6c", 0, 0, 0.2822], ["Ga", "6c", 0, 0, 0.4051], ["Ta", "3a", 0, 0, 0], ["Ta", "3b", 0, 0, 0.5], ["O", "18h", 0.1543, 0.8457, 0.4566], ["O", "18h", 0.1636, 0.8364, 0.0398]], "relaxed_in": "r²SCAN", "starting_structure": "a calculated one from the Alexandria database"}, "values": {"electron_mass_mₑ": 1.6, "electron_masses_by_direction_mₑ": {"in the ab plane": 1.1, "along c": 12}, "electron_density_of_states_mass_mₑ": 1.8, "effective_density_of_conduction_states_at_300_K_per_cm3": 5.9e+19, "conduction_bottom_at": "Γ", "distance_to_the_next_conduction_band_eV": 0.24, "hole_mass_mₑ": 3.8, "hole_masses_by_direction_mₑ": {"in the ab plane": 3.3, "along c": 5.8}, "hole_density_of_states_mass_mₑ": 3.3, "effective_density_of_valence_states_at_300_K_per_cm3": 1.5e+20, "valence_top_at": "Γ", "distance_to_the_next_valence_band_eV": 0.05}, "ground_state": {"method": "r²SCAN", "program": "dft", "energy_above_hull_meV_per_atom": 42, "magnetic_order": "none"}, "notes_on_the_results": {"notes": ["The remaining notes are on the crystal's structure and ground state.", "The crystal lies 42 meV per atom above another structure of this formula, one from Alexandria in space group Fm-3m."]}, "run_times": {"this_property": ["r²SCAN single point with band energies (20 atoms, 32 k-points, bands at 28 k-points): 14 s on 4 vCPUs (AMD EPYC).", "r²SCAN single point with band energies, 4 runs (20 atoms, 32 k-points): from 8 s (bands at 45 k-points) to 21 s (bands at 320 k-points) on 16 vCPUs (AMD EPYC), summing to 65 s.", "BoltzTraP2, band interpolation and Boltzmann transport (20 atoms, 11 bands, 167 irreducible k-points): 8 s on 4 vCPUs (AMD EPYC).", "Together these used 19 vCPU-minutes."]}}